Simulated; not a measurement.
{"property": "XPS core-level shifts at a defect", "host": "α-Al₂O₃", "formula": "Al2O3", "space_group": "R-3c", "defect": "Si on a site of Al", "symbol": "Si_Al(+1)", "charge": 1, "series": ["Core-level shifts of the host's atoms around a guest on a site of Al in α-Al₂O₃"], "method": "Every value is calculated by DFT, and not measured, in the plane-wave PAW program VASP 6.6.1. The cell has 190 sites, on a lattice from r²SCAN in our DFT code, with one mean-value k-point, a cutoff of 410 eV and the PAW files Al_GW, O and Si_GW. The start is the lowest state of this charge in an earlier search of many sites, shapes and spins, in r²SCAN and HSE06. Its relaxation is in the meta-GGA r²SCAN, as a closed shell. That state's bonds, charges and core levels are used to choose at most three atoms, within 5.5 Å of the defect. On that structure, r²SCAN, the screened hybrid HSE06 and the GGA PBEsol give each one's binding energy as the difference of two total energies (ΔSCF), without and with a whole core hole. Its electron leaves the cell, the valence electrons relax, and the atoms and the other core electrons are held. The hole has no spin, and there is no spin–orbit coupling. Such an energy holds a constant of the PAW file, so only its shift is given, from a reference in the same supercell. Our own code aligns each cell with the perfect one by its far atoms' core levels, and takes out the potential of a charged defect's images, as Kumagai and Oba's point charges (Phys. Rev. B 89, 195205) in the crystal's calculated static permittivity. Bader charges are from critic2, with the smooth valence density summed in the whole density's basins, so they can differ from all-electron ones. The warm-ups start from neutral atoms' density, which in a charged cell draws a harmless warning from VASP's mixer (BRMIX).", "definitions": "A positive shift is to a higher binding energy. It's that between two peaks of one sample, with one Fermi level, in the limit of few defects. A defect that moves the Fermi level also moves all the peaks together, which isn't counted. A charged defect's own potential is counted, with no screening by free carriers or by a nearby defect of the other sign. The initial-state part is from the Kohn–Sham core level in the ground state, and the screening part is the rest, which is negative where the electrons screen the hole better than at the reference. The final state is the one that an SCF with a closed shell reached, and there are no satellites, widths or intensities. Few atoms lie beside a dilute defect, so a shift doesn't show that its peak could be seen. A small v is a vacancy.", "lab_check": "This method missed its lab check, whose mark was a mean miss of 25%. On 36 shifts of a host's atom with one or two known bonds changed, r²SCAN's mean miss was 0.63 eV, or 56% of the measured shifts' mean size (59% in HSE06 and 52% in PBEsol). Of the 34 that were measured at 0.3 eV or more, it gave 33 the right sign and 1 almost no shift, but it gave the smaller shift of Si–H in silicon the wrong sign. All are lines of O, C, Si, Ge or As, so no metal's line was checked, and none was measured at a lone defect in a bulk crystal. They are of the same bond at a surface, at an interface or in a film, where its strain, screening and charge differ. Our shift was too large in 13 of the 14 where our defect was charged (mostly O–H), and too small in 15 of the 22 where it was neutral. On 6 shifts between two forms of a guest, mostly in heavily doped or implanted samples, r²SCAN's mean miss was 2.55 eV (89%), with every sign right. Most of that miss is from two shifts in SiO₂ between forms of opposite charge, which it made about 2.5 times too large.", "known_error": "In our tests in r²SCAN, a cell about twice as large moved 35 shifts at 16 charged defects by a mean 0.02 eV (1.5% of their mean size) and at most 0.08, and 12 shifts at 6 neutral ones by a mean 0.04 eV (6%) and at most 0.15, at a deep defect in silicon. A cutoff of 600 eV with harder PAW files for the light elements moved 20 shifts by a mean 0.01 eV (0.7%). Like atoms' core levels in the perfect cells differ by up to 0.04 eV, and mostly by under 0.01, so a shift of under 0.1 eV means little. Searching 61 defects again, with three times the random moves, found a lower state at 7 of their 183 stable charges (4%).", "notes": ["Si's own line isn't given, as this defect is the reference for Si's other forms in this crystal.", "In our tests on a few gas molecules, the frozen core of this PAW file for Al put two Al 2p shifts a mean 0.15 eV (12%) off all-electron ΔSCF's in PySCF."], "lines": [{"line": "O 1s", "atom": "O2", "which": "the O whose bonds the defect changes most, or one of several such, which is on or near a site of its own, 1.8 Å from the nearest part of the defect", "neighbours_in_r²SCAN": "1 Si at 1.76 Å and 3 Al at 1.90 to 2.10 Å", "Bader_charge_in_r²SCAN_e": -1.66, "against": "the line of O in the perfect crystal", "shift_eV": {"r²SCAN": 0.83, "HSE06": 0.83, "PBEsol": 0.81}, "agreement_between_methods": "The three methods agree on the sign. They span 0.02 eV, or 2% of their mean size.", "parts_in_r²SCAN_eV": {"initial_state": 0.95, "screening": -0.12}, "alignment_and_images_included_in_r²SCAN_eV": 0.35, "reference_sites_in_r²SCAN": [{"neighbours": "4 Al at 1.86 to 1.97 Å", "Bader_charge_e": -1.67}]}, {"line": "Al 2p", "atom": "Al8", "which": "of the Al at and around the defect, the one with the largest initial-state shift, which is on or near a site of its own, 2.6 Å from the nearest part of the defect", "neighbours_in_r²SCAN": "6 O at 1.83 to 2.00 Å", "Bader_charge_in_r²SCAN_e": 2.51, "against": "the line of Al in the perfect crystal", "shift_eV": {"r²SCAN": 0.52, "HSE06": 0.52, "PBEsol": 0.5}, "agreement_between_methods": "The three methods agree on the sign. They span 0.02 eV, or 4% of their mean size.", "parts_in_r²SCAN_eV": {"initial_state": 0.51, "screening": 0.01}, "alignment_and_images_included_in_r²SCAN_eV": 0.34, "reference_sites_in_r²SCAN": [{"neighbours": "6 O at 1.86 to 1.97 Å", "Bader_charge_e": 2.51}]}], "structure_in_r²SCAN": {"shape": "One Si lies on a 6-fold site of Al, with 6 O at 1.76 to 1.87 Å.", "largest_force_eV_per_Å": 0.03, "triplet_above_the_closed_shell_at_this_structure_and_k_point_eV": 7.47, "nearest_and_most_shifted_atoms": {"columns": "atom, x, y and z (Å from the defect's middle), Bader charge (e), and initial-state shift (eV; Al 2p and O 1s) from its own site in the perfect crystal, or for one of the defect's own atoms from its reference", "rows": ["Si1 0.000 0.000 0.000 +3.21 –", "O2 -1.550 -0.082 0.839 -1.66 +0.95", "O3 0.704 1.384 0.839 -1.66 +0.95", "O4 0.847 -1.301 0.839 -1.66 +0.95", "O5 1.412 0.003 -1.231 -1.66 +0.94", "O6 -0.703 -1.224 -1.231 -1.66 +0.94", "O7 -0.708 1.221 -1.231 -1.66 +0.94", "Al8 0.000 0.000 -2.649 +2.51 +0.51", "Al9 -2.396 -1.383 -0.428 +2.51 +0.44", "Al10 0.000 2.767 -0.428 +2.51 +0.44", "Al11 2.396 -1.383 -0.428 +2.51 +0.44", "O12 -1.446 2.746 0.894 -1.67 +0.40", "O13 3.101 -0.120 0.894 -1.67 +0.40", "O14 -1.655 -2.625 0.894 -1.67 +0.40", "Al15 -2.370 1.381 1.738 +2.51 +0.44", "Al16 -0.011 -2.744 1.738 +2.51 +0.44"]}, "primitive_cell_Å": ["-4.7596 0.0000 0.0000", "2.3798 -4.1219 0.0000", "-2.3798 1.3740 4.3321"], "supercell_matrix": [[-2, -3, -1], [0, 2, -1], [3, 0, -1]], "nearest_image_Å": 12.7}, "run_times": ["r²SCAN relaxation in VASP, with core levels and a triplet's single point (190 atoms): 410 s on 16 vCPUs (AMD EPYC).", "r²SCAN relaxation of the perfect cell in VASP, with core levels and Bader charges (190 atoms): 284 s on 16 vCPUs (AMD EPYC).", "r²SCAN single point in VASP, and its Bader charges in critic2, 2 runs (190 atoms): 226 to 268 s each on 16 vCPUs (AMD EPYC).", "r²SCAN single points without a core hole and with each, in VASP, from a semilocal warm-up, 3 runs (190 atoms): 305 to 574 s each on 16 vCPUs (AMD EPYC).", "HSE06 single point without a core hole, in VASP, from a semilocal warm-up, 2 runs (190 atoms): 970 to 979 s each on 16 vCPUs (AMD EPYC).", "HSE06 single point with a core hole, in VASP, from a semilocal warm-up, 4 runs (190 atoms): 953 to 1,398 s each on 16 vCPUs (AMD EPYC, Intel Xeon).", "PBEsol single points without a core hole and with each, in VASP, from a semilocal warm-up, 3 runs (190 atoms): 177 to 343 s each on 16 vCPUs (AMD EPYC).", "PBEsol single point without a core hole, in VASP, from a semilocal warm-up (190 atoms): 63 s on 16 vCPUs (Intel Xeon)."]}